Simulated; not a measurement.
{"formula": "MnSe2", "space_group": "Pa-3", "property": "the paramagnet's gap, local moments and mass enhancement, from its d electrons' repulsion", "method": {"name": "DFT+DMFT, starting from the crystal as relaxed in r²SCAN", "program": "w2dynamics 1.1.5; Quantum ESPRESSO 7.5; TRIQS 4.0.2", "settings": {"double_counting": "following", "kelvin": 600, "anion_u": true}, "run_in": "r²SCAN+DMFT at 600 K", "by_quantity": ["band gap: r²SCAN+DMFT at 600 K, paramagnetic"], "in_general": "Dynamical mean-field theory solves open d shells' density–density repulsion by quantum Monte Carlo, without magnetic order, spin–orbit coupling or correlations between atoms. It starts from DFT, with a fixed U lowering anions' p levels. U is from linear response (±0.5 eV), and J 70% of the atom's. Gaps are mostly within 1 eV of measurement (Fe₂O₃'s is nearly doubled), γ within about threefold. Some Mott insulators stay metallic. Its bands are r²SCAN's, or PBEsol's if that loop fails, lets a d count run away or loses a high spin. In our tests its gaps on r²SCAN's and PBEsol's bands differed by up to about 0.8 eV, either way. On r²SCAN's its γ was lower in 9 of 10 metals, typically by 15%, and so further below measurement in 8. On r²SCAN's bands over a third of the high-spin oxides of Mn, Fe and Co didn't settle, and so got no values. On PBEsol's, the fluoride MnF₂'s gap is 2 to 4 eV too narrow. Quantum ESPRESSO gives the bands and U. TRIQS gives the orbitals and lattice sums, and w2dynamics the Monte Carlo, which TRIQS repeats. Our own scripts run the loop, fit the self-energy, and derive gaps, masses and γ.", "caveats": ["A broad band may give none, though it holds many states. The gap is found from a self-energy that is continued from imaginary frequencies, so gaps that differ by under about 0.4 eV may differ only by noise.", "Hund's coupling, the double counting and the use of a U on anions were chosen here to suit measured gaps, masses and heat capacities, perhaps including this crystal's."]}, "notes": ["DFT+DMFT of the paramagnet at 600 K, by w2dynamics and TRIQS on Quantum ESPRESSO's r²SCAN bands without spin (with a GGA's pseudopotentials). The p levels are lowered by a fixed U, from linear response in other compounds: 3 eV on Se. The d shells have U from linear response in PBEsol and J at 70% of the free atom's: 5.7 and 0.76 eV for Mn."], "structure": {"cell": {"a": 6.407}, "sites": [["Mn", "4a", 0, 0, 0], ["Se", "8c", 0.3924, 0.3924, 0.3924]], "relaxed_in": "r²SCAN", "starting_structure": "a measured one from the Crystallography Open Database"}, "values": {"paramagnet's_state_by_DMFT_(insulator_semimetal_bad_metal_damped_metal_or_Fermi_liquid)": "insulator", "paramagnet's_gap_by_DMFT_in_eV": 1.5, "magnetic_ions'_share_of_the_states_at_the_poorer_edge_of_the_gap_by_DMFT_taken_as_0_if_there_is_no_gap_or_a_wide_band_sets_it_in_%": 19, "mass_enhancement_by_DMFT": null, "electronic_heat_capacity_coefficient_γ_by_DMFT_per_formula_unit_in_mJ/(mol_K²)": null, "paramagnet's_largest_lasting_local_moment_along_one_axis_by_DMFT_in_μB": 4.8, "largest_instantaneous_local_moment_along_one_axis_by_DMFT_in_μB": 4.79}, "notes_on_the_results": {"notes": ["The paramagnet is an insulator, with a gap of 1.5 eV, where the bands have none. In their nearest 0.5 eV, the main bodies of states are 38% Mn d on the filled side and 19% Mn d on the empty one.", "Mn's d shell holds 5.15 electrons with its share of the bonds (5.73 in the bands), and that number fluctuates by ±0.44. Electrons in each orbital, lowest level first: t₂g 1.00 × 2; t₂g 1.01; eg 1.07 × 2.", "Mn's moment is 4.79 μB at any instant, as a root mean square along one axis, and 4.77 μB of that lasts rather than being screened. Its d states peak at about −3.8, +2.7 and +3.4 eV from the middle of the gap. Peaks that lie over 1 eV away are rough, and may merge. A broad band may give none, though it holds many states. The gap is found from a self-energy that is continued from imaginary frequencies, so gaps that differ by under about 0.4 eV may differ only by noise."]}, "run_times": {"this_calculation": ["Quantum ESPRESSO, DFPT@PBEsol linear-response Hubbard U with its ground state (12 atoms, 1 perturbed atom, coarse k- and q-meshes): 91 s on 16 vCPUs (Intel Xeon)."]}}